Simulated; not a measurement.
{"formula": "C2H14F4O5SZr", "space_group": "P-1", "property": "band gap", "method": {"name": "HSE06, without phonons or spin–orbit coupling, but for the values that name the coupling", "program": "dft", "known_error": "In our tests on crystals of molecules or rare-gas atoms, HSE06's gap was 2 to 4.6 eV narrower than our G₀W₀'s and 3.8 narrower than one measured band gap, though 0.3 above one edge of absorption."}, "notes": ["HSE06's band edges were sought on its k-mesh, at points where the ground state's bands lie at or near their edges, and where its own levels pointed to a narrower gap. So a place that symmetry doesn't fix is usually taken from those bands, and is only rough.", "Coordinates of k are in the reciprocal axes of the conventional cell."], "structure": {"cell": {"a": 7.163, "b": 8.175, "c": 9.142, "alpha": 97.48, "beta": 97.87, "gamma": 108.8}, "sites": [["Zr", "2i", 0.1769, 0.3176, 0.2369], ["H", "2i", 0.1246, 0.9204, 1.0002], ["H", "2i", 0.1794, 0.8278, 0.2208], ["H", "2i", 0.1901, 0.2799, 0.8241], ["H", "2i", 0.218, 0.7741, 0.9548], ["H", "2i", 0.1857, 0.9343, 0.4065], ["H", "2i", 0.2055, 0.1946, 0.6354], ["H", "2i", 0.2449, 0.9223, 0.7027], ["H", "2i", 0.3435, 0.4198, 0.7188], ["H", "2i", 0.3398, 0.8033, 0.3792], ["H", "2i", 0.4219, 0.6573, 0.0505], ["H", "2i", 0.4432, 0.0531, 0.8087], ["H", "2i", 0.4663, 0.6447, 0.5652], ["H", "2i", 0.447, 0.2051, 0.0326], ["H", "2i", 0.5059, 0.1813, 0.3135], ["C", "2i", 0.2069, 0.3088, 0.7124], ["C", "2i", 0.1977, 0.8189, 0.3394], ["O", "2i", 0.0113, 0.5203, 0.7617], ["O", "2i", 0.0914, 0.8001, 0.9447], ["O", "2i", 0.3909, 0.9631, 0.717], ["O", "2i", 0.4483, 0.7757, 0.0275], ["O", "2i", 0.4471, 0.2733, 0.3445], ["S", "2i", -0.0006, 0.6316, 0.3633], ["F", "2i", 0.0161, 0.1482, 0.353], ["F", "2i", 0.2172, 0.1144, 0.0989], ["F", "2i", 0.309, 0.5063, 0.4239], ["F", "2i", 0.3393, 0.4661, 0.1093]], "relaxed_in": "r²SCAN+rVV10", "starting_structure": "a measured one from the Crystallography Open Database"}, "values": {"band_gap_eV": 6.33, "gap_type": "indirect, but nearly direct", "valence_top_at": "zone-boundary point k = (0.5, 0, −0.5)", "conduction_bottom_at": "near k = (0.13, 0.2, 0.38)", "least_direct_gap_eV": 6.35, "least_direct_gap_at": "near k = (0.2, 0.09, 0.42)", "band_gap_with_spin_orbit_eV": 6.33}, "ground_state": {"method": "r²SCAN+rVV10", "program": "dft", "energy_above_hull_meV_per_atom": 53, "band_gap_eV": 5.2, "magnetic_order": "none"}, "notes_on_the_results": {"notes": ["Spin–orbit coupling doesn't change the gap in r²SCAN on this structure, and so is taken not to change HSE06's.", "The remaining notes are on the crystal's structure and ground state.", "Its volume ends 8% smaller than in the measured structure from which it began. The calculation leaves out thermal and zero-point expansion."]}, "run_times": {"this_property": ["HSE06 single point with band energies (54 atoms, 12 k-points, bands at 8 k-points): 40 s on 16 vCPUs (Intel Xeon).", "r²SCAN single point, 2 runs (54 atoms): 11 s (24 k-points) and 28 s (96 k-points) on 16 vCPUs (Intel Xeon).", "r²SCAN single point with band energies, 2 runs (54 atoms, 24 k-points): 9 s (bands at 31 k-points) and 29 s (bands at 94 k-points) on 16 vCPUs.", "r²SCAN+SOC single point with band energies (54 atoms, 24 k-points, with a search for the band edges over many further k-points): 19 s on 16 vCPUs (AMD EPYC).", "Together these used 36 vCPU-minutes.", "Of these, the runs added for a study of the band edges with spin–orbit coupling (methods run: r²SCAN, r²SCAN+SOC) used 26 vCPU-minutes.", "A calculation may also rest on runs that weren't added for it."]}}